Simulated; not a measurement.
{"formula": "CaLa2Cu9", "space_group": "R-3m", "property": "orbital make-up of the electronic states", "method": {"name": "r²SCAN, with Löwdin's projections of the states", "program": "our DFT code", "known_error": "In our tests on 61 crystals, our DFT code and VASP agreed within 0.05 eV on a centre and 1 point on a share nine times in ten, but another choice of orbitals often changes a share by 10 to 60% of itself, and typically moves a centre by 0.1 eV, or by 0.3 for an early metal's d and 0.7 for a metal's p."}, "notes": ["Our DFT code projects the states on free atoms' orbitals, made orthogonal by Löwdin's method, and our own script averages over energy, so counts and shares are approximate.", "A shell's centre is the mean energy of the middle 80% of its filled states, over all its element's atoms, and its marks are the means around their 10% and 90% points. Its count includes its share of the bonds, so a formally empty shell has one too.", "Energies are from the Fermi level, and states are counted down to −12 eV, or −17 for La 5d. A shell may have gaps between its marks, so its centre is a mean and needn't be a level. Weight in a distant band can pull a mark far out, and the centre too.", "Densities of states are of both spins, and are converged to about 5%, except beside narrow peaks and in dips. Those at the Fermi level are averaged over about 0.1 eV, so beside a steep edge they take in its tail.", "The rest of the states lies in shells that aren't named, such as most elements' outer s, or in no orbital, as between the atoms. Most metals' empty p shells aren't projected on, so their neighbours' counts and shares take in part of that weight.", "The empty d shell of Ca is projected on for the shares, and not for the counts.", "The d shells of Ca and La are wide enough to take in part of the neighbours' states, so their weight in the filled states and at the Fermi level can be too high.", "The f shell of La is empty in the free atom, so its count is mixed in from other states, and its weight in the filled states and at the Fermi level depends much on the projection."], "values": {"filled_shells": {"La 5d": {"electrons_per_atom": 2.7, "centre_eV": -2.48, "lower_mark_eV": -5.2, "upper_mark_eV": -0.4}, "La 4f": {"electrons_per_atom": 0.2, "centre_eV": -1.95, "lower_mark_eV": -4.1, "upper_mark_eV": -0.2}, "Cu 3d": {"electrons_per_atom": 9.7, "centre_eV": -3.19, "lower_mark_eV": -4.2, "upper_mark_eV": -2.2}}, "states_at_the_fermi_level_per_eV_per_atom": 0.4, "mean_states_per_eV_per_atom_in_ranges_from_the_fermi_level": {"−1.5 to 0 eV": 0.43, "−0.3 to 0 eV": 0.35, "0 to 0.3 eV": 0.65, "0 to 1.5 eV": 0.62}, "shares_at_the_fermi_level_percent": {"La 5d": 40, "Cu 3d": 14, "Ca 3d": 7, "La 4f": 6, "the rest": 33}, "states_at_the_fermi_level_per_eV_per_atom_of_its_element": {"Ca 3d": 0.34, "La 5d": 0.97, "La 4f": 0.13, "Cu 3d": 0.075}}, "structure": {"cell": {"a": 5.19, "c": 25.388}, "sites": [["Ca", "3a", 0, 0, 0], ["La", "6c", 0, 0, 0.1424], ["Cu", "3b", 0, 0, 0.5], ["Cu", "6c", 0, 0, 0.3315], ["Cu", "18h", 0.1635, 0.8365, 0.4118]], "relaxed_in": "r²SCAN", "starting_structure": "a calculated one from the Alexandria database"}, "ground_state": {"method": "r²SCAN", "program": "our DFT code", "energy_above_hull_meV_per_atom": 53, "magnetic_order": "none"}, "notes_on_the_results": {"notes": ["Within 1.5 eV of the Fermi level the density of states, per eV and atom and averaged over about 0.1 eV, is highest (0.73) at +1.15 eV. Within 1.5 eV of the Fermi level it is lowest (0.24) at −1.40 eV."]}, "run_times": {"this_property": ["Our DFT code, r²SCAN single point with density of states, 2 runs (12 atoms, 8×8×8 k-mesh, 15×15×15 k-mesh for the density of states): 28 to 83 s each on 16 vCPUs.", "Of these, the runs added for the analysis of the shells (methods run: r²SCAN) used 7.5 vCPU-minutes.", "Of these, the runs added for the analysis of the Fermi level (methods run: r²SCAN) used 22 vCPU-minutes.", "A calculation may also rest on runs that weren't added for it."]}}